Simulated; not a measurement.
{"formula": "PtPTe", "space_group": "Pbcn", "property": "relaxed structure and formation energy", "method": {"name": "r²SCAN+rVV10", "program": "our DFT code", "known_error": "On layered crystals in our tests, it missed measured formation enthalpies by 0.08 eV per atom and volumes by 1.9% on average. Its competing phases and elements may have used any of our builds. Put on one zero, their energies agreed within 0.13 meV per atom in nine of ten, but about one magnetic run in fifty ended in another state."}, "notes": ["The values with spin–orbit coupling rest on a further run, with no atom moved. All the others leave it out. In our tests on six compounds, our DFT code and VASP differed by 0.01 eV per atom on average in the coupling's effect on the formation energy.", "The hull is built from a list of measured and predicted phases of these elements, in the same method. Most of those were relaxed by a learned potential and then loosely by DFT, which in a few left the potential's cell as it was.", "In our tests the cohesive energies of 22 transition metals missed by 0.4 eV per atom on average, and a compound carries its elements' errors in proportion.", "The formation energy is relative to fcc Pt, black P (measured enthalpies usually start from red P or else from white P, which lies higher) and trigonal Te.", "Our list of phases has no other structure of this formula, so none was compared.", "Without spin–orbit coupling, a narrow gap in r²SCAN+rVV10 of a compound of Sb, Te, Hg or Tl can be too wide as well as too narrow."], "values": {"formation_energy_eV_per_atom": -0.416, "energy_above_hull_meV_per_atom": 196, "cohesive_energy_eV_per_atom": 4.47, "band_gap_eV": 1.19, "gap_is_direct": true, "least_direct_gap_eV": 1.19, "density_g_per_cm3": 8.6, "volume_Å3_per_atom": 22.77, "magnetic_order": "none", "formation_energy_with_spin_orbit_eV_per_atom": -0.388, "band_gap_with_spin_orbit_eV": 1.14, "least_direct_gap_with_spin_orbit_eV": 1.14, "dimensions_of_bonding": 2, "is_polar": false, "nearest_neighbours_Å": {"P–P": 2.21, "Pt–P": 2.31, "P–Te": 2.51}, "neighbours": {"Pt": "2 P at 2.31 Å (93° apart) and 2 Te at 2.61 and 2.64 Å [PtP₂Te₂ square, angles 82 to 95°]", "P": "1 P at 2.21 Å, 2 Pt at 2.31 Å and 1 Te at 2.51 Å", "Te": "1 P at 2.51 Å and 2 Pt at 2.61 and 2.64 Å"}, "shortest_distances_of_other_pairs_Å": {"Pt–Pt": 3.28}, "lowest_mixture_of_other_formulas": [{"formula": "PtP2", "space_group": "Pa-3", "share_of_atoms": 0.5, "formation_energy_eV_per_atom": -0.797, "structure_is_from": "the Materials Project"}, {"formula": "PtTe2", "space_group": "P-3m1", "share_of_atoms": 0.5, "formation_energy_eV_per_atom": -0.427, "structure_is_from": "the Materials Project"}], "energy_above_that_mixture_meV_per_atom": 196}, "structure": {"cell": {"a": 14.835, "b": 6.038, "c": 6.099}, "sites": [["Pt", "8d", 0.1014, 0.2301, 0.1422], ["P", "8d", 0.0729, 0.1158, 0.7879], ["Te", "8d", 0.1539, 0.3692, 0.5268]], "relaxed_in": "r²SCAN+rVV10", "before_relaxation": {"source": "a guess, made by putting other elements into a known structure and scaling its cell", "space_group": "Pbcn", "cell": {"a": 15.104, "b": 6.48, "c": 6.509}, "sites": [["Pt", "8d", 0.1106, 0.241, 0.1538], ["P", "8d", 0.0791, 0.1243, 0.785], ["Te", "8d", 0.1564, 0.3658, 0.5389]]}}, "notes_on_the_results": {"notes": ["DFT reaches this structure both by itself and after a learned potential has taken the relaxation's first steps. No distortion of lower symmetry was looked for, except any that an order of spins or orbitals brings, so the crystal may be unstable against one.", "The strongest bonds, judged by their lengths, form layers, and the shortest contact between those is Pt–Te at 3.75 Å.", "No moments survive from a start with parallel spins.", "The band gap is direct, at a point near k = (0, 0.07, 0). Here k is in the reciprocal axes of the conventional cell."]}, "run_times": {"relaxation_and_ground_state": ["The learned potential PET-MAD, first guess at the structure, which DFT may not use (24 atoms): 12 s on 4 vCPUs (AMD EPYC).", "Our DFT code, r²SCAN+rVV10 single point, 2 runs (24 atoms): 11 s (12 k-points) and 25 s (18 k-points, spin-polarised) on 4 vCPUs (AMD EPYC).", "Our DFT code, r²SCAN+rVV10 single point (24 atoms, 18 k-points, spin-polarised): 14 s on 16 vCPUs (AMD EPYC).", "Our DFT code, r²SCAN+rVV10 relaxation, 4 runs (24 atoms): from 16 s (18 k-points, 6 steps) to 30 s (18 k-points, 9 steps) on 16 vCPUs (AMD EPYC), summing to 84 s.", "Our DFT code, r²SCAN+rVV10 single point with band energies, 3 runs (24 atoms, 18 k-points): from 8 s (bands at 7 k-points) to 17 s (bands at 48 k-points) on 16 vCPUs (AMD EPYC), summing to 34 s.", "Our DFT code, r²SCAN+rVV10 single point with band energies (24 atoms, 18 k-points, bands at 4 k-points): 18 s on 4 vCPUs (AMD EPYC).", "Our DFT code, r²SCAN+rVV10+SOC single point with band energies (24 atoms, 12 k-points, bands at 15 k-points): 26 s on 16 vCPUs (AMD EPYC).", "Together these used 47 vCPU-minutes."]}}